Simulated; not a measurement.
{"formula": "NaAc2OsO6", "space_group": "P2_1/c", "property": "Mössbauer parameters", "of": {"nucleus": "189Os"}, "method": {"name": "r²SCAN", "program": "dft", "known_error": "These runs use the DFT code's usual PAW data, as the ground state did."}, "notes": ["The parameters are for atoms at rest. Velocities are for the γ ray of 36.2 keV. The coupling is eQVzz, for the ground level's tabulated quadrupole moment Q of +860 mb (Stone, IAEA, INDC(NDS)-0833, 2021).", "The hyperfine field rests on the calculated magnetic order, leaves out its orbital and dipolar parts, which can be as large, and isn't given as a value. It has hardly been tested at this nucleus, and may be several times off.", "The isomer shift is against a source of ¹⁸⁹Ir, from the density at the nucleus by a straight line that is fitted to the measured shifts of 5 sites. So few sites, none of them in an alloy, make the known error itself unsure, and three of them are complex ions, which we calculated in salts of our own choice. We haven't compared this nucleus's calculated couplings with measured ones.", "Spin–orbit coupling is left out, which can move the gradients at and beside Os. In our tests it moved some heavy elements' by next to nothing, and Bi's in Bi₂Se₃ by over half.", "The gradients are those of the magnetic state, whose order, uneven filling of the orbitals or slight distortion can give a site a gradient or an asymmetry that the structure's symmetry forbids.", "The gradient at Os depends on how its open d shell is filled, which spin–orbit coupling, left out here, can change. In our tests on four salts of Fe with nearly degenerate d orbitals, the splittings were mostly 1.6 to 3 times too large.", "Where the asymmetry is near 1, the signs and Vzz's axis say little.", "A range runs over a site's atoms, which the magnetic state makes differ.", "The remaining notes are on the crystal's structure and ground state.", "With spin–orbit coupling a gap in r²SCAN is usually too narrow, so it needn't be nearer the real one than the gap without.", "The magnetic orders were compared without spin–orbit coupling, which is strong on Os, and can change which is lowest.", "r²SCAN can choose the wrong magnetic order, or give one to a crystal that really has none."], "caution": "The crystal's structure or ground state is in some doubt; see the notes after the results.", "structure": {"cell": {"a": 5.771, "b": 5.951, "c": 10.022, "beta": 125.08}, "sites": [["Na", "2a", 0, 0, 0], ["Ac", "4e", 0.2387, 0.0514, 0.749], ["Os", "2d", 0.5, 0, 0.5], ["O", "4e", 0.1818, 0.1857, 0.4585], ["O", "4e", 0.2692, 0.7266, 0.4512], ["O", "4e", 0.3538, 0.0276, 0.2685]], "relaxed_in": "r²SCAN", "starting_structure": "a calculated one from the Alexandria database"}, "values": {"sites": {"Os": {"isomer_shift_mm_per_s": -0.16, "quadrupole_coupling_mm_per_s": {"from": 1.44, "to": 1.49}, "Vzz_1e21_V_per_m2": {"from": 2.02, "to": 2.09}, "asymmetry": {"from": 0.68, "to": 0.81}, "Vzz_axis": "towards a neighbouring O", "contact_hyperfine_field_T": null}}}, "ground_state": {"method": "r²SCAN", "program": "dft", "energy_above_hull_meV_per_atom": 0, "magnetic_order": "antiferromagnetic"}, "notes_on_the_results": {"notes": ["At Os the calculation gives a contact hyperfine field of size 103.0 T.", "By Löwdin's projections in the DFT code, Os's d orbitals hold 5.72 electrons, and dxy + dx²−y² − (dxz + dyz)/2 − dz² is 0.00, with z along the axis of Vzz. These counts move charge from anions to cations, so they compare only between sites with like neighbours, and to about 0.03 electron. A positive imbalance makes Vzz more positive, but uneven p orbitals, which aren't counted, often outweigh it.", "The remaining notes are on the crystal's structure and ground state.", "The ground state's band edges weren't searched for again with spin–orbit coupling, so its gap with that may be too wide.", "Without a U, the gap in r²SCAN of a compound with moments on an open d shell can be several times too narrow."]}, "run_times": {"this_property": ["r²SCAN single point with electric field gradients (40 atoms, 80 k-points, spin-polarised): 2.5 min on 16 vCPUs (Intel Xeon).", "r²SCAN single point (40 atoms, 80 k-points, spin-polarised): 5.1 min on 16 vCPUs (Intel Xeon).", "Together these used 2.0 vCPU-hours."]}}